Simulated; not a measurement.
{"step": "Rh(CH2CHCH2)(CO)2* + H* → Rh(CO)2* + CH3CHCH2*", "covered_by": "H*, 10 in the cell, or 9.9 a nm²", "face": "Rh(111)", "about": "Part of a network of reactions for the thermal atomic layer deposition of Rh on itself. The slab was cut from the crystal at rev-vdW-DF2's lattice (a = 3.811 Å), and is 6.6 Å thick, with its lowest 50% of atoms held. In rev-vdW-DF2's tests of this slab with Cl, CO and an adatom, a finer k-mesh than the energies' moved an energy of adsorption by up to 0.01 eV (0.6%), a wider cell (where the site was the same) by 0.04 eV (2.1%), and more held layers by 0.06 eV (3.0%), where the percentages are of those energies' mean size. The clean slab has no moment in rev-vdW-DF2, but r²SCAN+rVV10 has a magnetic state that is 3 meV an atom lower, which isn't used.", "method": "Plane-wave PAW DFT in our DFT code. rev-vdW-DF2 made the structures and vibrations, from starts that learned potentials proposed, and r²SCAN+rVV10, optB88-vdW and RPBE are single points on those structures. optB88-vdW is close kin to rev-vdW-DF2, so their agreement shows little. RPBE has no dispersion, so it binds large fragments too weakly, to the slab and to each other. A star marks what is adsorbed. Energies are electronic, with no zero-point energy unless they say so. PET-MAD ran with D3 dispersion. The slab is Rh64, with its lowest 32 atoms held, in a cell of 1.01 nm² by 25 Å, with a dipole correction. Its k-mesh is 2×2 shifted for structures and 3×3 shifted for energies, which are extrapolated from a Gaussian smearing of 0.2 eV. Each energy had a search for lower electronic states. rev-vdW-DF2's also tested for a magnet, and the other methods have spin only where it found one. In a bond or a structure the slab's atoms are marked (s) and the layer's (l), and z is from the slab's highest atom under the layer alone. Atoms count as bonded within 1.22 times the sum of their covalent radii plus 0.1 Å, and hollows of different stacking aren't told apart. Wavenumbers are with the slab held still, so by the reduced mass the stretch of a bond to one of its atoms is too low, by up to about half where that atom is much the lighter. The layer is held still too, so the stretch of a heavy atom's bond to one of its light atoms can be several times too low. The layer's copies are spectators, and whatever the equation names is added to them. Every structure has that same count, which stay whole on the slab but are arranged anew, and its energy is taken against the layer alone, as its own search arranged it, which needn't be the lowest way. What is added can squeeze the spectators into the rest of a small cell, which can cost more than on a wide face at this coverage. Only a metal atom that is added, bare or in a complex, may bond to spectators, and not if one of its ligands is their like. Any other bond to one counts as another species, and so as another step. Whether such a layer would form, or last at a process's temperature, isn't tested here. Each reactant and product is at its lowest found, in a cell of its own with the whole layer. But Rh(CH2CHCH2)(CO)2* was sought by landing the free molecule, so a lower form may lie behind a barrier. A path may pass through such a form, and the values still count from the given one.", "the_layer_alone_in_rev-vdW-DF2": {"copies_by_their_bonds": {"H to 3 Rh": 10}}, "search": "The learned potential PET-MAD began 64 scans, tried tops in 160 further arrangements of the spectators, and refined the lowest. DFT tried 2 of its lowest paths, and a lower one may exist. Moves between sites, of the spectators too, are taken to be faster than the step.", "known_errors": ["Against 15 barriers of small molecules on Ru, Rh, Ir and NiAl, derived from measurements (three are those of functionals that match molecular beams, one of them RPBE), the mean absolute error was 0.41 eV (46% of the mean size) in rev-vdW-DF2, 0.50 (55%) in r²SCAN+rVV10, 0.35 (39%) in optB88-vdW and 0.16 (18%) in RPBE. On average rev-vdW-DF2 put the 7 from the gas 0.56 eV (77%) too low, the 5 splittings on the surface 0.29 eV (31%) too low and the 3 recombinations 0.28 eV (22%) too high. In rev-vdW-DF2, 29 differences between them of over 0.2 eV (0.87 on average) were 58% off, and 86% had the right sign. So rev-vdW-DF2 missed our pass mark (0.2 eV and 25%, with differences under 50% off and 85% right in sign). RPBE met it. Trends between faces are barely tested. No measured case had a halogen, a precursor or a large ligand, or was on Mo or a silicide.", "In all 26 whole reactions that were checked against tabulated enthalpies (of metal halides, carbonyls and RuO₄), all four methods put the way from the gaseous precursor to the film too far uphill, by a mean 1.6 to 1.9 eV a molecule (47% to 57% of the mean size). Their spread doesn't show this error, and how it's shared among the steps is unknown.", "That check is of clean faces. Among spectators only two values were checked, water's binding among O on Ru and CO's barrier to burning among O on Rh (with 0.44 of a layer, against the measured 0.5), and the mean absolute error was 0.18 eV (20% of the mean size) in rev-vdW-DF2, 0.33 (37%) in r²SCAN+rVV10, 0.18 (21%) in optB88-vdW and 0.27 (30%) in RPBE. These are too few for a pass.", "A lower arrangement may exist. A fragment that is no step's reactant has seldom had such a start.", "Of 161 random states and tops on covered faces, a search twice as long from another seed found one lower by over 0.1 eV for 29 (18%), by 1.12 eV at most, and only a higher one for 25. It found one for 1 of the 2 that had none.", "In 14 random cases with no spin in the narrower cells, VASP's r²SCAN+rVV10 gave the saddles' heights over their two ends within 0.008 eV of this program's on average (1.0% of their mean size), and 0.04 eV at worst."], "outcome": "The top is a saddle that was converged on DFT's forces, with a negative curvature along its mode. DFT relaxations from its two sides gave the structures before and after it. Those could stop at 0.05 eV/Å, so either may be a shelf and no true minimum. It's the highest point of a path of several stages, not all of which DFT followed. The saddle's mode hardly changes the reacting Rh–C or C–H distance, so it's mainly another motion, such as a turn, a slide or an approach to the slab.", "top_above_the_reactants_eV": {"covered": {"rev-vdW-DF2": 1.53, "r²SCAN+rVV10": 1.64, "optB88-vdW": 1.41, "RPBE": 1.48, "range": "0.23 eV, 15% of their mean size (0.23 eV without RPBE)"}, "clean": {"rev-vdW-DF2": 1.15, "r²SCAN+rVV10": 1.14, "optB88-vdW": 1.23, "RPBE": 1.52}}, "rates": {"about": "By transition-state theory, at kT/h over the highest in free energy of the top and the two sides, with no tunnelling, diffusion or count of equivalent paths. Where two fragments meet, a constant is per site, and is to be multiplied by both coverages. The adsorbate's atoms vibrate harmonically on a rigid slab, with imaginary modes and those under 50 cm⁻¹ raised to that, which understates the entropy of what is loosely bound. They leave out the layer's own vibrations and the entropy of its arrangements. The products apart have no energy here, so no rise to them is counted.", "°C": [200, 300, 400], "forward": {"rev-vdW-DF2_zero_point_change_to_the_top_eV": 0.07, "rev-vdW-DF2_prefactor_over_the_top_at_300_°C_per_s": "3.6e+13", "log10_rate_constant_per_s": {"rev-vdW-DF2": [-3.6, -0.6, 1.6], "r²SCAN+rVV10": [-4.7, -1.5, 0.8], "optB88-vdW": [-2.3, 0.5, 2.5], "RPBE": [-3.1, -0.1, 2.0], "range": [2.4, 2.0, 1.7], "range_without_RPBE": [2.4, 2.0, 1.7]}}}, "in_rev-vdW-DF2": {"apart": {"Rh(CH2CHCH2)(CO)2*": "Rh to 3 Rh; C to 1 Rh (×2)", "H*": "H to 3 Rh"}, "along_the_path": {"before": {"eV_against_the_top_on_the_structures_mesh": -1.32, "parting_Rh1–C7_Å": 2.16, "forming_C2–H14_Å": 1.1, "bonded": "Rh to 3 Rh; C to 1 Rh (×2)"}, "top": {"eV_against_the_top_on_the_structures_mesh": 0.0, "parting_Rh1–C7_Å": 3.03, "forming_C2–H14_Å": 1.1, "bonded": "Rh to 3 Rh; C to 1 Rh (×2)"}, "after": {"eV_against_the_top_on_the_structures_mesh": -0.15, "parting_Rh1–C7_Å": 2.87, "forming_C2–H14_Å": 1.1, "bonded": "Rh to 3 Rh; C to 1 Rh (×4)"}}, "at_the_top": {"bonds_to_the_slab_Å": {"Rh1–Rh(s)": [2.56, 2.7, 2.71], "C10–Rh(s)": [1.96], "C12–Rh(s)": [1.97]}, "own_bonds_Å": {"C2–C5": 1.49, "C5–C7": 1.36, "Rh1–C10": 1.99, "C10–O11": 1.18, "Rh1–C12": 1.97, "C12–O13": 1.19}, "bader_charge_e": -0.14, "bader_charges_e": {"Rh1": 0.26, "C2": 0.03, "C5": -0.01, "C7": -0.1, "C10": 0.83, "O11": -1.09, "C12": 0.84, "O13": -1.09}, "work_function_eV": {"the_layer_alone": 5.47, "with_it": 4.87}, "wavenumbers_cm-1": "26 47 49 70 74 83 95 112 151 161 203 212 217 249 373 375 392 428 431 452 526 627 804 900 922 955 1008 1168 1272 1345 1365 1407 1424 1550 1766 1789 2826 2925 2973 3015 3045 3103", "to_the_nearest_spectators_Å": ["H9–H(l) 2.34", "C12–H(l) 2.40", "C5–H(l) 2.57"], "structure_Å": "Rh1 0.00 0.00 2.14; C2 4.01 2.47 3.50; H3 4.90 2.88 3.01; H4 4.12 2.66 4.58; C5 2.77 3.14 3.03; H6 2.76 4.24 3.06; C7 1.62 2.51 2.65; H8 1.60 1.40 2.72; H9 0.68 3.04 2.53; C10 -1.78 0.88 2.01; O11 -2.42 1.26 2.93; C12 -0.75 -1.82 2.05; O13 -1.19 -2.47 2.93; H14 3.98 1.38 3.34; Rh(s) -0.30 -1.79 0.13; Rh(s) -1.65 0.61 0.07; Rh(s) 1.09 0.57 -0.12; H(l) -0.26 4.46 0.93; H(l) 1.22 -2.62 0.95; H(l) 2.44 4.58 0.93"}}, "doubts": ["Some of these results are doubtful; see the notes after them."], "notes_on_the_results": {"doubts": ["On a rigid slab the saddle has no imaginary mode, so its lowest one is left out of the rates.", "The new bond has already formed in the minimum before this top. DFT didn't follow the way there, so the barrier may be too low."]}, "run_times": ["a search for a fragment's layers with the learned potential PET-MAD (88 atoms): 686 s on 16 vCPUs (AMD EPYC).", "anneals by molecular dynamics, and relaxations with a learned potential, and not DFT (74 atoms): 103 s on one shared H100.", "relaxations with a learned potential, and not DFT (74 atoms): 1 s on one shared H100.", "rev-vdW-DF2 relaxation of a slab in our DFT code, 5 runs (74 atoms): 26 to 42 s each on 16 vCPUs (AMD EPYC).", "rev-vdW-DF2 single point on a slab in our DFT code, with a search for lower electronic states, 4 runs (74 to 88 atoms): 24 to 1,166 s each on 16 vCPUs (AMD EPYC, Intel Xeon).", "a search for a fragment's poses with the learned potential PET-MAD (77 atoms): 1,433 s on 16 vCPUs (AMD EPYC).", "a search for a step's saddles with the learned potential PET-MAD, 2 runs (78 to 88 atoms): 5,525 to 6,591 s each on 16 vCPUs (AMD EPYC, Intel Xeon).", "a search for a fragment's poses among spectators with the learned potential PET-MAD (87 atoms): 975 s on 16 vCPUs (Intel Xeon).", "rev-vdW-DF2 search for a saddle and its ends in our DFT code, with the learned potential PET-MAD choosing the steps (88 atoms): 2,493 s on 16 vCPUs (Intel Xeon).", "r²SCAN+rVV10 single point on a slab in our DFT code, with a search for lower electronic states, 2 runs (74 to 88 atoms): 237 to 272 s each on 16 vCPUs (Intel Xeon).", "optB88-vdW single point on a slab in our DFT code, with a search for lower electronic states, 2 runs (74 to 88 atoms): 51 to 91 s each on 16 vCPUs (AMD EPYC, Intel Xeon).", "RPBE single point on a slab in our DFT code, with a search for lower electronic states, 2 runs (74 to 88 atoms): 48 to 86 s each on 16 vCPUs (AMD EPYC, Intel Xeon).", "rev-vdW-DF2 force constants of an adsorbate by finite differences in our DFT code, 3 runs (88 atoms): 354 to 1,463 s each on 16 vCPUs (AMD EPYC, Intel Xeon)."]}